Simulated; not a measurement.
{"material": "MnSi on 6H-SiC(000-1)", "family": "contacts to silicon carbide", "design": {"semiconductor": "6H-SiC", "face": "(000-1)", "contact": "MnSi"}, "method": "Our DFT code. The contact is strained by up to 7% to fit the semiconductor's face, in up to eight orientations. For each, the learned potential PET-MAD searches where the two crystals end and how their outer atoms lie. Cells are ranked by its interface energy plus its energy for straining 1 nm of the contact. The lowest four, of those within 0.4 J/m² of the lowest, are relaxed in r²SCAN with PAW at 480 eV. Each alternates semiconductor and contact, with no vacuum and two interfaces, which are searched separately. Unless the face is polar, its barrier is the mean of the two. The electrostatic potential in the semiconductor's middle places the bulk's HSE06 band edges against r²SCAN's Fermi level, and the result is the mean over the cells. A cell's k-mesh is shifted to leave out the zone's centre and its other high-symmetry points, so that r²SCAN's narrow gap holds the Fermi level back less. VASP supplied the edges' small steps from the k-mesh to the true extrema, and the valence edge's rise by spin–orbit coupling.", "check_against_measurements": {"summary": "This method failed its comparison with measurements on such contacts. Against 8 published barriers of cleanly laid or reacted contacts on bare 6H-SiC, it was 0.39 eV off (root mean square), and 0.18 eV too high on average. Seven more, on oxygen-covered 3C-SiC, were 0.71 eV too low. Over all 15, the difference between two contacts was 0.51 eV off, which is worse than the 0.41 eV of predicting none, and had the right sign in only 12 of 23 pairs that differ by 0.2 eV or more. Most compounds, and interface energies, are unchecked. The calculated gaps are 0.11 to 0.14 eV under the measured ones in Hara's thesis (Kyoto University). So these values are this method's, and aren't known to be a real contact's.", "properties": {}}, "no_result": "1 of its 1 cells gave no result, as their electrons didn't reach self-consistency, their distances or energies were impossible, or their runs were lost.", "run_times": ["structure search with the learned potential PET-MAD (111 atoms): 629 s on 16 vCPUs (AMD EPYC).", "r²SCAN relaxation in our DFT code (111 atoms): 855 s on 16 vCPUs (Intel Xeon).", "a step, with no result: 8,725 s on 16 vCPUs (Intel Xeon)."]}